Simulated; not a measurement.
{"formula": "K2PuSbS4", "space_group": "P2/m", "property": "band gap", "method": {"name": "HSE06, without phonons or spin–orbit coupling", "program": "dft", "known_error": "We have no test on such magnets, and in our tests on four magnetic dioxides of actinides HSE06 missed the measured gap by 0.3 eV on average."}, "notes": ["Whether the gap is direct is judged in the zone of the magnetic cell, which is twice as large as the crystal's primitive cell and folds its bands.", "Spin–orbit coupling, which is left out, splits a partly filled f shell, and may change this gap markedly.", "The remaining notes are on the crystal's structure and ground state.", "A partly filled 5f shell has several states in r²SCAN, and a calculation can end in one that is up to 0.1 eV per atom above the lowest, with another gap and another ranking of the magnetic orders.", "r²SCAN puts the filled 5f levels of plutonium too high and the empty ones too low, so the real gap may be much wider than r²SCAN's.", "r²SCAN+rVV10 can choose the wrong magnetic order, or give one to a crystal that really has none."], "caution": "The crystal's structure or ground state is in some doubt; see the notes after the results.", "values": {"band_gap_eV": 1.95, "gap_type": "indirect", "least_direct_gap_eV": 2.0, "band_gap_with_spin_orbit_eV": null}, "structure": {"cell": {"a": 7.101, "b": 4.097, "c": 7.596, "beta": 107.96}, "sites": [["K", "1a", 0, 0, 0], ["K", "1e", 0.5, 0.5, 0], ["Pu", "1f", 0, 0.5, 0.5], ["Sb", "1g", 0.5, 0, 0.5], ["S", "2m", 0.2377, 0, 0.7066], ["S", "2n", 0.266, 0.5, 0.2937]], "relaxed_in": "r²SCAN+rVV10", "starting_structure": "a calculated one from the Alexandria database"}, "ground_state": {"method": "r²SCAN+rVV10", "program": "dft", "energy_above_hull_meV_per_atom": 27, "band_gap_eV": 0.83, "band_gap_with_spin_orbit_eV": 0.65, "magnetic_order": "antiferromagnetic"}, "notes_on_the_results": {"notes": ["HSE06 with spin–orbit coupling isn't set up here for magnets. The change that the coupling makes in r²SCAN+rVV10 would leave a gap of 1.77 eV, but what it does to this partly filled shell there needn't hold in HSE06.", "The remaining notes are on the crystal's structure and ground state.", "The ground state's moments on plutonium are the spins alone, without the orbital moments that spin–orbit coupling brings. The real moments on plutonium, and their order, may be quite different, or they may vanish."]}, "run_times": {"this_property": ["HSE06 single point with band energies, with its SCF unconverged, 2 runs (16 atoms, 18 k-points, bands at 7 k-points, spin-polarised): 81 s to 2.7 min each on 16 vCPUs.", "PBEsol+U single point, 2 runs (16 atoms, 6 k-points, spin-polarised): 30 s each on 4 vCPUs (Intel Xeon).", "PBEsol+U search for the lowest filling of the orbitals (16 atoms, 6 k-points, spin-polarised, light settings): 2.1 min on 4 vCPUs (Intel Xeon).", "HSE06 single point with band energies (16 atoms, 18 k-points, bands at 7 k-points, spin-polarised): 9.7 min on 16 vCPUs (Intel Xeon).", "Together these used 3.9 vCPU-hours."]}}